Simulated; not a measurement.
{"formula": "Nb6GeSb", "space_group": "Pm-3", "property": "relaxed structure and formation energy", "method": {"name": "r²SCAN", "program": "dft", "known_error": "On alloys and other crystals with few anions or none in our tests, it missed measured formation enthalpies by 0.05 eV per atom and volumes by 1.5% on average. Its competing phases and elements may have used any of our builds. Put on one zero, their energies agreed within 0.13 meV per atom in nine of ten, but about one magnetic run in fifty ended in another state."}, "notes": ["A learned potential took the relaxation's first steps, and DFT finished it. No distortion of lower symmetry was looked for, except any that an order of spins or orbitals brings, so the crystal may be unstable against one.", "The values with spin–orbit coupling rest on a further run, with no atom moved. All the others leave it out.", "The hull is built from a list of measured and predicted phases of these elements, in the same method. Most of those were relaxed by a learned potential and then loosely by DFT, which in a few left the potential's cell as it was.", "In our tests the cohesive energies of 22 transition metals missed by 0.4 eV per atom on average, and a compound carries its elements' errors in proportion.", "The states at the Fermi level are averaged over about 0.1 eV.", "The formation energy is relative to bcc Nb, diamond Ge and rhombohedral Sb.", "Our list of phases has no other structure of this formula, so none was compared."], "values": {"formation_energy_eV_per_atom": -0.333, "energy_above_hull_meV_per_atom": 40, "cohesive_energy_eV_per_atom": 5.96, "band_gap_eV": 0.0, "states_at_fermi_level_per_eV_per_atom": 1.23, "unenhanced_sommerfeld_coefficient_mJ_per_K2_per_mol_of_atoms": 2.91, "density_g_per_cm3": 8.79, "volume_Å3_per_atom": 17.75, "magnetic_order": "none", "formation_energy_with_spin_orbit_eV_per_atom": -0.333, "band_gap_with_spin_orbit_eV": 0.0, "states_at_fermi_level_with_spin_orbit_per_eV_per_atom": 1.23, "dimensions_of_bonding": 3, "is_polar": false, "nearest_neighbours_Å": {"Nb–Nb": 2.58, "Nb–Ge": 2.91, "Nb–Sb": 2.92}, "neighbours": {"Nb": "10 Nb (1 at 2.58, 1 at 2.64 and 8 at 3.20 Å), 2 Ge at 2.91 Å and 2 Sb at 2.92 Å", "Ge": "12 Nb at 2.91 Å [icosahedron]", "Sb": "12 Nb at 2.92 Å [icosahedron]"}, "lowest_mixture_of_other_formulas": [{"formula": "Nb3Sb", "space_group": "Pm-3n", "share_of_atoms": 0.5, "formation_energy_eV_per_atom": -0.364, "structure_is_from": "the Materials Project"}, {"formula": "Nb2Ge", "space_group": "Pnma", "share_of_atoms": 0.375, "formation_energy_eV_per_atom": -0.511, "structure_is_from": "Alexandria"}, {"formula": "Nb", "share_of_atoms": 0.125}], "energy_above_that_mixture_meV_per_atom": 40}, "structure": {"cell": {"a": 5.217}, "sites": [["Nb", "6f", 0.2469, 0, 0.5], ["Ge", "1a", 0, 0, 0], ["Sb", "1b", 0.5, 0.5, 0.5]], "relaxed_in": "r²SCAN", "before_relaxation": {"source": "a calculated one, made by putting other elements into a structure from the Materials Project or the Crystallography Open Database and relaxing it with the learned potential PET-OMat", "space_group": "Pm-3", "cell": {"a": 5.25}, "sites": [["Nb", "6f", 0.2456, 0, 0.5], ["Ge", "1a", 0, 0, 0], ["Sb", "1b", 0.5, 0.5, 0.5]]}}, "notes_on_the_results": {"notes": ["No lower state came from starting with parallel or opposed spins. The first, coarse run had moments, which died in the relaxation."]}, "run_times": {"relaxation_and_ground_state": ["The learned potential PET-MAD, first guess at the structure, which DFT may not use (8 atoms): 18 s on 4 vCPUs (Intel Xeon).", "r²SCAN single point, 9 runs (8 atoms): from 6 s (250 k-points, light settings) to 19 s (250 k-points, spin-polarised, light settings) on 4 vCPUs (AMD EPYC), summing to 97 s.", "r²SCAN single point, 3 runs (16 atoms, spin-polarised, light settings): from 8 s (5×5×5 k-mesh) to 12 s (128 k-points) on 16 vCPUs (AMD EPYC), summing to 29 s.", "r²SCAN relaxation, 2 runs (8 atoms, 250 k-points, spin-polarised, 5 steps): 10 to 11 s each on 16 vCPUs (AMD EPYC).", "r²SCAN single point with band energies (8 atoms, 432 k-points, bands at 100 k-points): 17 s on 4 vCPUs (AMD EPYC).", "r²SCAN single point with density of states (8 atoms, 128 k-points, 1,024-point k-mesh for the density of states): 11 s on 4 vCPUs (AMD EPYC).", "r²SCAN+SOC single point with density of states (8 atoms, 128 k-points, 1,024-point k-mesh for the density of states): 10 s on 16 vCPUs (AMD EPYC).", "Together these used 26 vCPU-minutes."]}}